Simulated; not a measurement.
{"formula": "NiFe2O4", "space_group": "Imma", "property": "the electronic and static permittivities, Born charges and optical vibrations at Γ", "method": {"name": "the dielectric response, starting from the crystal as relaxed in r²SCAN+U (U = 2.4 eV on Ni and 2.5 eV on Fe)", "program": "our DFT code", "run_in": "PBEsol+U", "as_run": ["Perturbation theory here doesn't take r²SCAN+U with spin, so the crystal was relaxed again in PBEsol+U, with a U of 3.5 eV on Fe and 6.2 eV on Ni. Its cell is then 0.6% smaller, and its gap on the k-mesh is 1.11 eV."], "by_quantity": ["birefringence: PBEsol+U, of the electrons alone, at long wavelengths, on the crystal relaxed again in that, with a U of 3.5 eV on Fe and 6.2 eV on Ni; in size", "electronic permittivity, static permittivity: PBEsol+U, on the crystal relaxed again in that, with a U of 3.5 eV on Fe and 6.2 eV on Ni", "refractive index: PBEsol+U, of the electrons alone, at long wavelengths, on the crystal relaxed again in that, with a U of 3.5 eV on Fe and 6.2 eV on Ni"], "in_general": "Perturbation theory gives the electronic permittivity and Born charges, without dispersion corrections. Where it can't take the ground state's functional, the crystal is relaxed in another. Harmonic vibrations give the ions' part. Against measurements, r²SCAN's electronic permittivity was typically 5% off (HSE06's 2%), at worst 31% high or 66% low, and the top frequency 3%. Across 120 crystals, r²SCAN's static permittivity was typically 4% off below 20, and 21% above. Our DFT code gives the electrons' response and force constants. A repeat uses VASP. Our own scripts take slopes where VASP gives only forces or Berry phases, impose symmetry and sum rules, find the modes, and apply Gonze and Lee's formulas.", "caveats": ["In our tests on other crystals, without a U, PBEsol's electronic permittivity was typically 10% above measurement, and more at narrow gaps.", "The real crystal is a cubic inverse spinel, with Ni and Fe mixed on the octahedral sites. This is an ordered model of it, in Imma, whose a and b axes lie at 45° to the cube's."]}, "notes": ["Our DFT code calculated the response to a field and the vibrations at Γ by perturbation theory in PBEsol+U, for the relaxed crystal, in its magnetic order."], "values": {"electronic_permittivity": 6.88, "static_permittivity": 15.6, "refractive_index": 2.623, "birefringence": 0.051, "lowest_optical_vibration_at_Γ_in_cm⁻¹": 139, "highest_vibration_at_Γ_without_the_longitudinal_shift_in_cm⁻¹": 677, "highest_vibration_at_Γ_with_the_longitudinal_shift_in_cm⁻¹": 677}, "structure": {"cell": {"a": 5.931, "b": 5.904, "c": 8.333}, "sites": [["Ni", "4a", 0, 0, 0], ["Fe", "4c", 0.25, 0.25, 0.25], ["Fe", "4e", 0, 0.25, 0.6211], ["O", "8h", 0, 0.0145, 0.2481], ["O", "8i", 0.2411, 0.25, 0.0095]], "relaxed_in": "r²SCAN+U (U = 2.4 eV on Ni and 2.5 eV on Fe)", "starting_structure": "a calculated one from the Materials Project"}, "notes_on_the_results": {"notes": ["Perturbation theory here doesn't take r²SCAN+U with spin, so the crystal was relaxed again in PBEsol+U, with a U of 3.5 eV on Fe and 6.2 eV on Ni. Its cell is then 0.6% smaller, and its gap on the k-mesh is 1.11 eV. In our tests on other crystals, without a U, PBEsol's electronic permittivity was typically 10% above measurement, and more at narrow gaps.", "Electronic permittivity ε∞, with the ions held: 6.93 along a, 6.72 along b and 6.99 along c, with a mean of 6.88. Well below the gap and above the vibrations, the mean gives a refractive index of 2.623, and the birefringence is 0.051.", "Born charges in e, as means over directions: Ni +2.00 (principal values +1.61, +2.17 and +2.21), Fe1 +3.85 (principal values +3.32, +3.88 and +4.35), Fe2 +3.26, O1 −2.36 (principal values −3.24, −2.17 and −1.67), O2 −2.19 (principal values −3.20, −1.87 and −1.50).", "Static permittivity, with the ions free and the cell held: 18.2 along a, 13.8 along b and 15.0 along c, with a mean of 15.6. Of the 8.76 that the ions add to the mean, 1.87 comes from the vibration at 321 cm⁻¹ (kinetic energy 54% O, 30% Ni and 16% Fe), 1.10 from that at 363 cm⁻¹ (72% O, 18% Ni and 10% Fe) and 1.00 from that at 358 cm⁻¹ (47% O, 33% Ni and 20% Fe). The lowest vibration that adds 0.1 or more is at 142 cm⁻¹ (67% Fe and 24% Ni), and adds 0.36. The polar vibrations' mean frequency, weighted by what each adds and taken over inverse squares, is 299 cm⁻¹.", "Optical vibrations at Γ, without the longitudinal shift, run from 139 to 677 cm⁻¹, and number 39. The lowest one's kinetic energy is 71% Fe and 21% Ni, and the highest one's 100% O. With the field that a long polar wave brings, the polar vibrations reach 675 cm⁻¹ at most, so the highest frequency is still the 677 of one that isn't polar."]}, "run_times": {"this_calculation": ["Our DFT code, PBEsol+U single point, 2 runs (14 atoms, spin-polarised): 13 s (4×4×4 k-mesh) and 33 s (300 k-points) on 4 vCPUs (Intel Xeon).", "Our DFT code, PBEsol+U relaxation (14 atoms, 4×4×4 k-mesh, spin-polarised, 5 steps): 46 s on 4 vCPUs (Intel Xeon).", "Our DFT code, PBEsol+U single point with band energies (14 atoms, 300 k-points, bands at 93 k-points, spin-polarised): 15 s on 16 vCPUs (Intel Xeon).", "Our DFT code, PBEsol+U single point with band energies (14 atoms, 300 k-points, bands at 4 k-points, spin-polarised): 38 s on 4 vCPUs (Intel Xeon).", "Our DFT code, PBEsol+U DFPT Γ-point phonons, permittivity and Born charges with their ground state (14 atoms, 5×5×5 k-mesh, 6×6×6 k-mesh for the field's response in a reduced basis, spin-polarised): 4.3 min on 16 vCPUs (AMD EPYC).", "Together these used 81 vCPU-minutes."]}}